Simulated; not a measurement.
{"formula": "TaS2", "space_group": "R3m", "property": "electron–phonon coupling and superconductivity", "method": {"name": "An attempt at harmonic phonons and their coupling to the electrons by linear response in r²SCAN, without spin–orbit coupling", "program": "dft", "known_error": "In our tests, several metals that have been made had an imaginary phonon in PBEsol, and of the 48 that didn't, three had one in r²SCAN."}, "notes": ["The run wasn't on the structure given, but on the one to which it relaxes again in r²SCAN without dispersion forces or moments."], "caution": "The crystal's structure or ground state is in some doubt; see the notes after the results.", "structure": {"cell": {"a": 3.344, "c": 36.002}, "sites": [["Ta", "3a", 0, 0, 0], ["Ta", "3a", 0, 0, 0.166], ["S", "3a", 0, 0, 0.2909], ["S", "3a", 0, 0, 0.4564], ["S", "3a", 0, 0, 0.5423], ["S", "3a", 0, 0, 0.7091]], "relaxed_in": "r²SCAN+rVV10", "starting_structure": "a calculated one from the Materials Project"}, "values": {"electron_phonon_coupling_lambda": null, "superconducting_temperature_K": null}, "ground_state": {"method": "r²SCAN+rVV10", "program": "dft", "energy_above_hull_meV_per_atom": 6, "magnetic_order": "ferromagnetic", "kind_of_order_is_decided_in_this_method": false}, "notes_on_the_results": {"notes": ["No value is given. The ground state has moments, which a run in PBEsol didn't keep, and this calculation is of the crystal without them.", "In r²SCAN it has an imaginary harmonic phonon, of 9.8i meV at q = (0.25, 0, 1) in the reciprocal axes of the cell that is given. The crystal may distort, or be held by its atoms' own motion, or the functional may be wrong. In that phonon, Ta has 70% of the atoms' mean square displacement and S 30%. That displacement is 72% in the plane of a and b and 28% along c. Of the mean square motion between Ta and its nearest neighbours (S), 12% is along the bonds and the rest across them. The run stops at the first phonon past about 2.5i meV, so any that it hadn't reached may be more strongly imaginary.", "The remaining notes are on the crystal's structure and ground state.", "The crystal lies 6 meV per atom above another structure of this formula, a measured one (COD 9007815) in space group P6_3/mmc.", "The magnetic order is undecided, since a rougher run with opposed spins, which are slight within the atomic spheres, ended near or below parallel spins and wasn't followed up. DFT often gives a metal weak moments that the real one lacks, so this one's may not be real."]}, "run_times": {"this_property": ["r²SCAN single point (6 atoms, 100 k-points): 5 s on 4 vCPUs (AMD EPYC).", "r²SCAN relaxation (6 atoms, 361 k-points, 6 steps): 15 s on 4 vCPUs (AMD EPYC).", "r²SCAN relaxation (6 atoms, 1,024 k-points, 5 steps): 11 s on 16 vCPUs (AMD EPYC).", "r²SCAN DFPT electron–phonon coupling with its ground state, Boltzmann resistivity and Eliashberg equations, stopped early after an imaginary phonon (6 atoms, 128 k-points, 16-point q-mesh): 5.7 min on 16 vCPUs (AMD EPYC).", "Together these used 95 vCPU-minutes."]}}